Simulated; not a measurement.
{"formula": "MoSi2", "space_group": "I4/mmm", "property": "a first look at the mean thermal expansion and, from orthorhombic up, each axis's", "method": {"name": "quasi-harmonic phonons in a learned potential, starting from the crystal as relaxed in r²SCAN", "program": "the learned potential PET-OMat", "settings": {"potential": "PET-OMat"}, "run_in": "PET-OMat", "by_quantity": ["bulk modulus: PET-OMat, Reuss's bound at 300 K, on a structure that the potential relaxed and DFT didn't", "Grüneisen parameter: PET-OMat, quasi-harmonic to first order, on a structure that the potential relaxed and DFT didn't, at 300 K", "heat capacity: PET-OMat, quasi-harmonic to first order, at constant pressure, on a structure that the potential relaxed and DFT didn't, at 300 K", "linear thermal expansion: PET-OMat, quasi-harmonic to first order, on a structure that the potential relaxed and DFT didn't, at 300 K; a mean over directions", "mean linear thermal expansion: PET-OMat, quasi-harmonic to first order, on a structure that the potential relaxed and DFT didn't; a mean over directions"], "in_general": "The potential, not DFT, relaxes the crystal, whose phonons are calculated with it pulled and pushed. Grüneisen's relation gives the expansion, at the volume of 0 K. A potential's phonons can change erratically with strain. Which axis expands most is often wrong. The potential gives the forces and stresses. Our own scripts relax the crystal and take its compliance and force constants by finite differences, phonopy interpolates those, and the scripts sum over the modes.", "caveats": ["This first-order formula was chosen here over the full quasi-harmonic one because it matched measured expansions better, and this crystal may have been among those compared."]}, "caution": "Some of these results are doubtful; see the notes after them.", "values": {"mean_linear_thermal_expansion_at_300_K_by_a_learned_potential_in_10⁻⁶/K": 7.4, "mean_linear_thermal_expansion_from_300_to_1000_K_by_a_learned_potential_in_10⁻⁶/K": 8.2, "mean_Grüneisen_parameter_at_300_K_by_a_learned_potential": 1.68, "thermal_pressure_coefficient_at_300_K_by_a_learned_potential_in_MPa/K": 4.37, "Reuss_bulk_modulus_at_300_K_by_a_learned_potential_in_GPa": "194.8 (and 202.1 at 0 K without vibrations)", "heat_capacity_at_constant_pressure_at_300_K_by_a_learned_potential_in_J/(K·mol_of_atoms)": 21.6, "thermal_expansion_along_a_at_300_K_by_a_learned_potential_in_10⁻⁶/K": 6.4, "thermal_expansion_along_b_at_300_K_by_a_learned_potential_in_10⁻⁶/K": 6.4, "thermal_expansion_along_c_at_300_K_by_a_learned_potential_in_10⁻⁶/K": 9.2}, "structure": {"cell": {"a": 3.202, "c": 7.819}, "sites": [["Mo", "2a", 0, 0, 0], ["Si", "4e", 0, 0, 0.3353]], "relaxed_in": "r²SCAN", "starting_structure": "a measured one from the Crystallography Open Database"}, "notes_on_the_results": {"notes": ["Thermal expansion, quasi-harmonic to first order, in the learned potential PET-OMat, which learned PBE. The potential itself relaxed the crystal, to 13.56 Å³ per atom, and every value here is for that structure, which DFT didn't relax. The phonons are on a dense mesh, with the crystal pulled and pushed a little. The axes are those of its cell in I4/mmm, with a = 3.22 and c = 7.87 Å. The values along them are very unsure: the length of our pulls alone can part two equivalent directions by 10 × 10⁻⁶/K, as it did when hcp Zr was treated as orthorhombic. It leaves out electrons, spins, defects, melting and other changes of phase, and any anharmonicity beyond the modes' shift with strain.", "At 300 K the mean linear coefficient is 7.4 × 10⁻⁶/K: 6.4 across c and 9.2 along c. The mean coefficient is 2.8 at 100 K, 6.1 at 200 K, 7.9 at 400 K, 8.1 at 500 K, 8.4 at 700 K, 8.5 at 1000 K and 8.6 at 1300 K, and averages 8.2 from 300 to 1000 K. The modes and the stiffness are kept as at 0 K, so a real crystal's coefficient usually rises further when hot.", "At 300 K the coefficient is the mean Grüneisen parameter, 1.68, times the heat capacity, 2.60 J/(K cm³), over three times the bulk modulus, 197.8 GPa by Reuss's bound, all at the volume that zero-point motion gives at 0 K. The first two multiply to the thermal pressure coefficient, by which the pressure rises at fixed volume: 4.37 MPa/K.", "The lowest third of the modes, at 199 cm⁻¹ on average and with 69% of their kinetic energy on Mo, have a Grüneisen parameter of 1.49, and add 2.4 × 10⁻⁶/K to the mean coefficient. For the middle third (274 cm⁻¹, 74% on Si) those are 1.81 and 2.7, and for the highest (367 cm⁻¹, 95% on Si) 1.76 and 2.3.", "If the cell were held, the thermal pressure would grow by 3.96 across c and 5.39 along c, in MPa/K. The compliances that turn that into strain, at the volume of 0 K, are S₁₁ + S₁₂ = 2.27, S₁₃ = −0.47 and S₃₃ = 2.41 per TPa.", "Zero-point motion changes the static crystal's volume by +0.53%, and warming to 300 K by a further +0.37%. That takes the bulk modulus from the static crystal's 202.1 GPa to 194.8. The heat capacity at 300 K is 21.4 J/(K·mol of atoms) at constant volume, and 21.6 at constant pressure."], "on_the_method": {"caveats": ["The phonons are on a dense mesh, with the crystal pulled and pushed a little. The axes are those of its cell in I4/mmm, with a = 3.22 and c = 7.87 Å. The values along them are very unsure: the length of our pulls alone can part two equivalent directions by 10 × 10⁻⁶/K, as it did when hcp Zr was treated as orthorhombic. It leaves out electrons, spins, defects, melting and other changes of phase, and any anharmonicity beyond the modes' shift with strain."]}}, "run_times": {"this_calculation": ["The learned potential PET-OMat, relaxation (3 atoms): 15 s on 4 vCPUs (Intel Xeon).", "The learned potential PET-OMat, relaxation, and quasi-harmonic phonons in supercells (3-atom unit cell): 45 s on 4 vCPUs (Intel Xeon).", "Together these used 4.0 vCPU-minutes."]}}